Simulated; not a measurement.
{"formula": "CaB5O8(OH)·H2O", "space_group": "P2_1/c", "property": "doping limits", "method": {"name": "r²SCAN+rVV10 supercells of the charged native defects, at one k-point, corrected for their size, and set against HSE06's band edges", "program": "VASP 6.6.1, with our DFT code for the band edges and the permittivity, and pydefect 0.10.1 for the correction", "known_error": "Where two crystals' limits differed by 0.75 eV or more, the one with the lower value had reached the higher measured carrier density in 26 of 26 p-type pairs, mostly against three oxides, and 36 of 47 n-type ones, and in wide gaps the limits can be too hopeful by 0.7 eV or more."}, "notes": ["A limit is the Fermi level at which the first of these native defects costs nothing, and says nothing of whether a dopant dissolves or is shallow.", "The remaining notes are on the crystal's structure and ground state.", "The gap in r²SCAN+rVV10 is typically 20 to 30% too narrow, by our tests."], "caution": "Some of these results are doubtful; see the notes after them.", "structure": {"cell": {"a": 6.511, "b": 19.355, "c": 6.513, "beta": 119.4}, "sites": [["Ca", "4e", 0.1813, 0.1933, 0.0414], ["H", "4e", 0.1213, 0.0391, -0.0542], ["H", "4e", 0.1764, 0.5426, 0.093], ["H", "4e", 0.374, 0.0519, 0.1571], ["B", "4e", 0.0872, 0.155, 0.551], ["B", "4e", 0.2222, 0.6841, 0.3487], ["B", "4e", 0.3229, 0.6716, 0.0417], ["B", "4e", 0.3239, 0.0491, 0.6478], ["B", "4e", 0.4866, 0.6599, 0.7685], ["O", "4e", 0.0099, 0.1912, 0.3204], ["O", "4e", 0.0921, 0.6659, 0.8764], ["O", "4e", 0.1082, 0.0813, 0.5249], ["O", "4e", 0.2149, 0.0718, 0.0677], ["O", "4e", 0.2724, 0.6905, 0.5745], ["O", "4e", 0.3, 0.1884, 0.7257], ["O", "4e", 0.3337, 0.5217, 0.1632], ["O", "4e", 0.3902, 0.6721, 0.282], ["O", "4e", 0.4733, 0.5855, 0.7393], ["O", "4e", 0.5023, 0.6781, 0.9968]], "relaxed_in": "r²SCAN+rVV10", "starting_structure": "a measured one from the Crystallography Open Database"}, "values": {"host_band_gap_eV": 7.33, "p_type_limit_above_valence_band_eV": 1.99, "n_type_limit_below_conduction_band_eV": null, "growth_for_these_limits": "the best for each doping", "are_only_lower_bounds": true}, "ground_state": {"method": "r²SCAN+rVV10", "program": "our DFT code", "energy_above_hull_meV_per_atom": 8, "magnetic_order": "none"}, "notes_on_the_results": {"notes": ["The limits are from vacancies of Ca, H, B and O; interstitial Ca, H, B and O; the antisites O on Ca, O on H, O on B, Ca on O, H on O, B on O, B on H, H on Ca and H on B. Of the sites of B and O, only three each were calculated. Net charges are in brackets, with any spin. With its electrons paired, each is taken at its usual charges, or, if it has none, at growing charges of both signs, up to one that is too great for it, and beyond 4 only as far as its ions' full charges lead. Unpaired electrons are tried where one of those states has a level for them. A listed state needn't be the defect's stable one anywhere in the gap, and at a high charge may include carriers that the host traps beside it. The supercell has 228 atoms, and its images lie 11.2 Å apart. There, at one mean-value k-point, away from Γ, VASP relaxed 157 defect structures with PBEsol, and then, with r²SCAN+rVV10, each defect's best at each charge that it held. A relaxation stops, often at its first step in the second functional, once it is predicted to gain under 4 meV more in the first or 8 meV in the second, and that gain is counted. One that runs out of steps may have up to 50 meV left. The size correction (after Kumagai and Oba) uses a static permittivity of 6.0 to 8.0 by axis.", "Aligned by the mean electrostatic potential, HSE06's valence-band top lies 0.82 eV below r²SCAN+rVV10's, and its conduction-band bottom 0.46 eV above r²SCAN+rVV10's, whose gap is 6.04 eV with the supercell's settings. The chemical potentials are bounded by the crystal's competing phases, calculated in our DFT code with r²SCAN+rVV10 at 0 K, and by H₂ and O₂ at 1000 K and 1 bar, with free energies from CODATA and the NIST-JANAF tables. Any lower form of its own formula is ignored. These energies put the crystal 8 meV per atom above its competing phases of other formulas, which is within the functional's error, so it is taken as level with them, which narrows the chemical potentials' range or fixes them.", "p-type limit: 1.99 eV, counted from the valence-band top into the gap. With the Fermi level there, interstitial H (+) costs nothing. This is with chemical potentials, counted from the elements at 0 K, of −6.94 eV for Ca, −1.09 eV for H, −4.90 eV for B and −1.10 eV for O, in equilibrium with O₂ gas at 1000 K and 1 bar, solid CaB₄O₇ from the Materials Project, solid CaB₃O₄(OH)₃ from the Materials Project and solid Ca₂B₁₀O₁₆[B(OH)₃](OH)₂·H₂O.", "In that growth, with the Fermi level at the valence-band top, the formation energies, in the order in which the donors would pin it, are −1.99 eV for interstitial H (+), −3.24 eV for interstitial Ca (2+), −2.39 eV for B on H (2+), −1.58 eV for interstitial B (3+), −0.58 eV for Ca on O (2+), 0.25 eV for O on H (+, spin 1), 0.27 eV for H on O (+), 1.00 eV for the O vacancy (2+), 1.82 eV for B on O (3+), 2.82 eV for interstitial B (2+, spin 1/2), 2.15 eV for interstitial Ca (+, spin 1/2), 2.84 eV for B on H (+, spin 1/2), 3.48 eV for the O vacancy (+, spin 1/2), 4.13 eV for O on B (+), 4.78 eV for Ca on O (+, spin 1/2), 4.94 eV for B on O (+) and 5.97 eV for O on Ca (+, spin 3/2). For a lower form of the O vacancy (2+), Ca on O (4+), a lower form of B on O (+), a lower form of B on O (3+) and B on O (2+) there is only a rough estimate from PBEsol, by which each would pin the Fermi level later. Interstitial H (+) has 1 O at 1.03 Å, and one O atom has moved 0.8 Å towards it.", "n-type limit: not settled, since a calculation gave no energy for interstitial O (2−) and the atoms didn't settle around the Ca vacancy (2−), which might pin first. The structures that did settle put it at 2.84 eV or more, counted from the conduction-band bottom into the gap. With the Fermi level at that value, H on B (2−) costs nothing. This is with chemical potentials, counted from the elements at 0 K, of −6.19 eV for Ca, −0.71 eV for H, −3.77 eV for B and −1.85 eV for O, in equilibrium with H₂ gas at 1000 K and 1 bar, solid CaB₄O₇ from the Materials Project, solid CaB₃O₄(OH)₃ from the Materials Project and solid Ca₂B₁₀O₁₆[B(OH)₃](OH)₂·H₂O.", "In that growth, with the Fermi level at the conduction-band bottom, the formation energies, in the order in which the acceptors would pin it, are −5.67 eV for H on B (2−), −8.39 eV for the B vacancy (3−), −2.62 eV for the H vacancy (−), −2.51 eV for H on Ca (−), −5.37 eV for O on B (3−), −3.38 eV for the B vacancy (2−, spin 1/2), −1.48 eV for interstitial H (−), −2.12 eV for O on B (2−, spin 1/2), −1.71 eV for O on Ca (2−), −0.41 eV for H on B (−, spin 1/2), −0.39 eV for O on H (−), 2.26 eV for O on Ca (−, spin 1/2), 3.41 eV for O on B (−) and 6.20 eV for B on O (−). For O on Ca (4−), O on H (3−), a lower form of O on B (−), O on B (5−), Ca on O (2−), a lower form of B on O (−) and B on O (3−) there is only a rough estimate from PBEsol, by which each would pin the Fermi level later. H on B (2−) has 1 O at 0.97 Å, where B had 3 O at 1.35 to 1.38 Å (of which 2 O are now 1.96 to 2.43 Å away), and lies 0.6 Å off the site, and one O atom has moved 1.1 Å away from the defect's site.", "HSE06 often falls short in a gap this wide. DD-RSH-CAM, a hybrid whose exact exchange follows the crystal's screening in r²SCAN, puts the band edges 10.1 eV apart, by our DFT code and without spin–orbit coupling. In oxides that is often 0.5 eV or more too wide. With its edges in place of HSE06's, the same defects would give a p-type limit of 3.97 eV. That can't be trusted across so large a difference, but the limits from HSE06 are probably too hopeful.", "O on Ca (2+), O on H (3+), O on H (2+), O on B (3+), O on B (2+), B on O (5+) and B on O (4+) are left out, since each doesn't hold that charge here, and takes electrons from the valence band or from distant atoms. Ca on O (4−) and Ca on O (3−) are left out, since each doesn't hold that charge here, and gives electrons to the conduction band or to distant atoms. Whether a defect holds a charge was tested only in PBEsol or r²SCAN, so a state that is left out might be held with the Fermi level between r²SCAN's band edge and HSE06's. One of the runs for each of O on Ca (2+), B on O (5+), O on Ca (4−), O on H (3−), O on B (−) and O on B (5−) gave no usable energy, so a cheaper form may have been missed. A hole or an electron in a wide orbital that is made of a band's own states is taken to move with that band's edge from r²SCAN to HSE06. The formation energies above include that change, which is 0.82 eV for O on Ca (+, spin 3/2)."]}, "run_times": {"this_property": ["Our DFT code, r²SCAN single point, 2 runs (76 atoms): 13 s (12 k-points) and 36 s (72 k-points) on 16 vCPUs (AMD EPYC).", "Our DFT code, r²SCAN single point with band energies, 4 runs (76 atoms): from 15 s (12 k-points, bands at 10 k-points) to 41 s (12 k-points, bands at 54 k-points) on 16 vCPUs (AMD EPYC), summing to 97 s.", "Our DFT code, HSE06 single point with band energies (76 atoms, 9 k-points, bands at 1 k-point): 2.4 min on 32 vCPUs (AMD EPYC).", "Our DFT code, r²SCAN DFPT Γ-point phonons, permittivity and Born charges with their ground state (76 atoms, 12 k-points, further k-points of its own for the field's response): 4.3 min on 16 vCPUs (AMD EPYC).", "pydefect, finite-size charge corrections, 178 runs: 2 to 7 s each on 4 vCPUs, summing to 9.9 min.", "Our DFT code, r²SCAN DFPT permittivity and Born charges with their ground state (76 atoms, 12 k-points, further k-points of its own for the field's response): 25 s on 16 vCPUs (AMD EPYC).", "Our DFT code, RPA@r²SCAN dielectric matrix at one q-point with its ground state (76 atoms, 3 k-points, 2,983 empty bands, 100 eV screening cutoff): 8.8 min on 16 vCPUs (Intel Xeon).", "Our DFT code, DD-RSH-CAM single point (76 atoms, 9 k-points): 3.3 min on 32 vCPUs (Intel Xeon).", "Our DFT code, DD-RSH-CAM's screened stand-in single point with band energies (76 atoms, 9 k-points, bands at 1 k-point): 3.9 min on 32 vCPUs (Intel Xeon).", "Its runs, timed or not, include those on the perfect crystal, and any on an element, but not those behind its hull of competing phases."]}}